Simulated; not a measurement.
{"formula": "SrYRh4", "space_group": "F-43m", "property": "phonon-limited electrical resistivity", "method": {"name": "Harmonic phonons and their coupling to the electrons by linear response in r²SCAN, without spin–orbit coupling, and then the Boltzmann equation, whose result our own script scales to the converged plasma energy", "program": "dft", "known_error": "In our tests it gave 0.35 to 1.6 times the measured resistivities of 37 compounds, and typically 0.85 times."}, "notes": ["The mesh of phonons stands for a supercell 13 Å wide. The electrons' smearing of 0.4 eV, with which the phonons were calculated, can hide a weak charge-density wave. For the sums over the Fermi surface, the phonons and their coupling were interpolated onto a much denser mesh.", "The wire is a square one along an edge of the cubic cell, whose walls scatter every electron diffusely. Wires in other directions may differ: in our two tests on cubic metals, they gave up to 7% more in NiAl, and about twice as much in ReO₃.", "In our tests on 20 superconductors, λ in r²SCAN was typically 1.5 times the value inferred from experiment."], "caution": "Some of these results are doubtful; see the notes after them.", "values": {"resistivity_300K_microohm_cm": 25, "resistivity_rise_300K_percent_per_K": 0.35, "resistivity_77K_microohm_cm": 4.4, "resistivity_of_8nm_wire_along_best_of_three_axes_300K_microohm_cm": 43, "current_weighted_mean_free_path_300K_nm": 5.6, "drude_lifetime_300K_fs": 9.6, "electronic_thermal_conductivity_by_wiedemann_franz_300K_W_per_m_K": 29, "plasma_energy_eV": 4.5, "root_mean_square_fermi_speed_1e6_m_per_s": 0.47, "states_of_both_spins_at_fermi_level_per_eV_per_atom": 0.64, "electron_phonon_coupling_lambda": 0.43, "transport_electron_phonon_coupling": 0.44, "phonon_energy_below_which_half_of_the_transport_coupling_lies_meV": 14, "phonon_energy_below_which_half_of_the_resistivity_at_77K_lies_meV": 14}, "structure": {"cell": {"a": 7.586}, "sites": [["Sr", "4a", 0, 0, 0], ["Y", "4c", 0.25, 0.25, 0.25], ["Rh", "16e", 0.6247, 0.6247, 0.6247]], "relaxed_in": "r²SCAN", "starting_structure": "a calculated one from the Alexandria database"}, "ground_state": {"method": "r²SCAN", "program": "dft", "energy_above_hull_meV_per_atom": 12, "magnetic_order": "none"}, "notes_on_the_results": {"notes": ["The density of states is averaged over much less than 0.1 eV, and a mean over that range differs from it.", "In μΩ cm, the resistivity is 1207 times the transport coupling, λ_tr, over the square of the plasma energy in eV, times 0.97 for how fully 300 K excites the phonons, and times 0.98 for the rest: the current favours the states that scatter least, and the bands change within kT of the Fermi level. The rise with temperature and the value at 77 K are by Ziman's formula, which at 77 K lay 10 to 80% above the full Boltzmann equation in our tests.", "The mean free path isn't scaled to the converged plasma energy, and its convergence with the mesh for the Fermi surface wasn't checked. With an eighth of the points on the mesh for the Fermi surface, the resistivity comes out 2% lower, and the wire's differs by 1%. The full mesh's density of states is within 3% of the converged one. The phonons' own mesh wasn't refined. At q = (0.5, 0.5, 0.5) in the reciprocal axes of the cell that is given, where a distortion would double the primitive cell, the phonons are merely interpolated, so an instability there could be missed."]}, "run_times": {"this_property": ["r²SCAN single point, 2 runs (6 atoms): 5 s (5×5×5 k-mesh) and 8 s (9×9×9 k-mesh) on 4 vCPUs (Intel Xeon).", "r²SCAN relaxation (6 atoms, 7×7×7 k-mesh, 2 steps): 7 s on 4 vCPUs (Intel Xeon).", "r²SCAN DFPT electron–phonon coupling with its ground state, Boltzmann resistivity and Eliashberg equations (6 atoms, 432 k-points, 16-point q-mesh, 8,192-point fine k- and q-mesh): 7.3 min on 16 vCPUs (AMD EPYC).", "Together these used 2.0 vCPU-hours."]}}